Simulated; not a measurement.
{"formula": "CrTiAsO6", "space_group": "P-31c", "property": "altermagnetism and spin splitting", "method": {"name": "r²SCAN+U (U = 1 eV on Cr and 1.4 eV on Ti)", "program": "dft", "known_error": "Its classing of a given order agreed with a second analysis for all 137 antiferromagnets in our tests, so it is as sure as the calculated order and structure."}, "notes": ["These values belong to the calculated collinear order, which may well not be the real one, and another order would have others.", "The remaining notes are on the crystal's structure and ground state.", "In our tests on oxides, the gap in r²SCAN with a U missed measured ones by 0.5 eV on average, and was about as often too wide as too narrow.", "r²SCAN+U can choose the wrong magnetic order, or give one to a crystal that really has none."], "values": {"is_altermagnet": false, "largest_spin_moment_within_a_sphere_μB": 2.49, "best_other_order_less_best_altermagnet_meV_per_magnetic_atom": -2.1}, "structure": {"cell": {"a": 4.88, "c": 8.569}, "sites": [["Cr", "2b", 0, 0, 0], ["Ti", "2c", "1/3", "2/3", 0.25], ["As", "2d", "2/3", "1/3", 0.25], ["O", "12i", 0.0183, 0.3558, 0.6316]], "relaxed_in": "r²SCAN+U (U = 1 eV on Cr and 1.4 eV on Ti)", "starting_structure": "a calculated one from the Alexandria database"}, "ground_state": {"method": "r²SCAN+U", "program": "dft", "energy_above_hull_meV_per_atom": 84, "magnetic_order": "antiferromagnetic"}, "notes_on_the_results": {"notes": ["In the calculated order, spins are opposed in all of the Cr–Cr pairs at 4.28 Å and in 2/3 at 4.88 Å. The real crystal's pattern can be another.", "It isn't an altermagnet, since a translation takes one spin's atoms to the other's, which makes the two spins' bands the same at every k-point. Of the orders that were searched, the best altermagnet lies 2.1 meV per Cr higher. That compares the best order of each sort on the structure and k-points of the search's rougher runs, and so leaves out what each gains by relaxing."]}}